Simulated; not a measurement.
{"material": "amorphous Si₀.₉P₀.₁O₂.₀₅ on GaN", "family": "amorphous insulators on GaN and silicon carbide", "design": {"channel": "GaN", "host": "Si", "guest": "P", "share": 0.1, "nitrogen": 0}, "what": "one cell of amorphous Si₀.₉P₀.₁O₂.₀₅", "formula": "O78P4Si34", "method": "Quenched from the melt with the learned potential PET-MAD, which also gave the vibrations, and relaxed with its cell in r²SCAN (our DFT code). The gap with vibrations is from one snapshot, so its difference from the gap at rest is noisy. A gap is at Γ. It passes over one filled level for every 20 anions, and up to as many empty ones that are spread over fewer than ten atoms. The optical permittivity is from r²SCAN in VASP.", "check_against_measurements": {"summary": "Barriers for holes were compared with 18 photoemission values from three groups, mostly of simple oxides on GaN. A change of insulator within one group's values was 0.63 eV off, against 1.03 eV for predicting no change, but among the metal oxides alone it was hardly better than predicting no change. Barriers for electrons failed the same check (1.6 eV off, no better than no change), and oxynitrides, the interface's own dipole and the other properties are unchecked.", "properties": {"barrier for holes": {"bar": "missed, with an error in a change of 0.63 eV, where 0.5 was allowed and predicting no change gives 1.03", "least_change_taken_as_resolved": "0.65 eV"}}, "failed": {"barrier for electrons": "an error in a change of 1.63 eV, against a bar of 0.50 and 1.60 for predicting no change"}}, "known_limit": "Against 12 measured cases on GaN and SiC, ten of this method's conduction edges were within about 0.8 eV, as often high as low. MgO's was about 3 eV too low, and that of an oxide of Al and Ti 1.5 eV too high. So a change in the barrier for electrons between insulators was no better than predicting none.", "caveats": ["By our own rule, a cell is partly crystallised if its cations' strongest Bragg peak is over half a perfect crystal's. Glassy ones have 0.15 to 0.4 of it, and some lie between.", "The hybrid's gaps of these glasses can miss those of real films by about 2 eV either way. Silica's is 9.9 eV against a measured 8.9 (Afanas'ev and Stesmans, 2000), and MgO's barriers on GaN are 2.3 eV for holes and 0.1 for electrons, against a measured 1.2 and 2.8 (Supardan and colleagues, 2019)."], "quench_ps": 13.8, "partly_crystallised": false, "density_g_cm3": 2.202, "optical_permittivity_zz": 2.093, "gap_ev": {"r2scan": 6.023, "hse06": 7.109, "dielectric_dependent_pbe0": 10.229, "dielectric_dependent_pbe0_with_vibrations": 10.099}, "cations": {"P": {"anions_around": 4.0, "median_bond_angstrom": 1.573}, "Si": {"anions_around": 4.0, "median_bond_angstrom": 1.619}}, "largest_force_left_ev_angstrom": 0.018, "structure_from_learned_potential": {"lattice_angstrom": [[12.041, 0.0, 0.0], [0.0, 12.041, 0.0], [0.0, 0.0, 12.041]], "sites_fractional": [["O", 0.4963, 0.547, 0.4384], ["O", 0.8239, 0.1344, 0.5953], ["O", 0.0191, 0.7743, 0.6142], ["O", 0.4431, 0.1416, 0.6301], ["Si", 0.4728, 0.7834, 0.8948], ["Si", 0.0563, 0.8275, 0.7347], ["Si", 0.0342, 0.616, 0.824], ["Si", 0.9339, 0.6665, 0.6139], ["O", 0.5117, 0.106, 0.2692], ["O", 0.8466, 0.1423, 0.7827], ["O", 0.357, 0.1629, 0.058], ["Si", 0.6027, 0.7422, 0.1153], ["O", 0.678, 0.6576, 0.3928], ["O", 0.8381, 0.7198, 0.9528], ["Si", 0.8593, 0.2504, 0.0342], ["Si", 0.1202, 0.6383, 0.0674], ["Si", 0.6817, 0.4122, 0.6347], ["O", 0.2769, 0.5196, 0.9174], ["O", 0.2935, 0.5219, 0.4975], ["Si", 0.1373, 0.0719, 0.7439], ["O", 0.8585, 0.3041, 0.1598], ["Si", 0.2579, 0.0828, 0.112], ["O", 0.3788, 0.8428, 0.9684], ["Si", 0.5116, 0.3591, 0.7948], ["O", 0.5128, 0.3071, 0.082], ["O", 0.6111, 0.3429, 0.8813], ["Si", 0.3856, 0.1451, 0.2965], ["O", 0.9838, 0.234, 0.9877], ["O", 0.7269, 0.5337, 0.9308], ["O", 0.9514, 0.3208, 0.6664], ["O", 0.7981, 0.1301, 0.0393], ["O", 0.9189, 0.6495, 0.7519], ["O", 0.735, 0.7963, 0.7704], ["Si", 0.0212, 0.4377, 0.6567], ["O", 0.5567, 0.3769, 0.6682], ["O", 0.6495, 0.189, 0.7167], ["O", 0.3268, 0.3286, 0.6146], ["O", 0.5738, 0.0668, 0.4729], ["O", 0.9889, 0.4432, 0.2442], ["Si", 0.2924, 0.84, 0.0705], ["Si", 0.7482, 0.9064, 0.2399], ["Si", 0.925, 0.1892, 0.6754], ["O", 0.8428, 0.9444, 0.1536], ["O", 0.4088, 0.6844, 0.8284], ["O", 0.8797, 0.6173, 0.3163], ["O", 0.6774, 0.2214, 0.3575], ["O", 0.4858, 0.8294, 0.38], ["O", 0.7575, 0.4252, 0.7457], ["Si", 0.7358, 0.3291, 0.4081], ["O", 0.1982, 0.7457, 0.052], ["Si", 0.3534, 0.2194, 0.6896], ["Si", 0.3624, 0.5592, 0.8176], ["O", 0.3465, 0.8311, 0.1937], ["O", 0.7911, 0.9304, 0.9388], ["O", 0.1365, 0.41, 0.5968], ["O", 0.8101, 0.3384, 0.9495], ["O", 0.7035, 0.656, 0.1159], ["O", 0.8466, 0.704, 0.5186], ["Si", 0.6361, 0.8707, 0.7161], ["P", 0.399, 0.2779, 0.1068], ["O", 0.5132, 0.7002, 0.2041], ["Si", 0.9417, 0.5657, 0.2098], ["O", 0.1354, 0.9368, 0.7261], ["Si", 0.8293, 0.8227, 0.8654], ["O", 0.8014, 0.8206, 0.329], ["O", 0.9819, 0.0153, 0.0097], ["O", 0.0455, 0.6115, 0.9577], ["O", 0.0529, 0.4901, 0.7783], ["Si", 0.4471, 0.0714, 0.5188], ["O", 0.2921, 0.0675, 0.2405], ["O", 0.6468, 0.8599, 0.1644], ["O", 0.8635, 0.3346, 0.3643], ["Si", 0.4741, 0.8305, 0.5168], ["Si", 0.6287, 0.5439, 0.4425], ["O", 0.3434, 0.6702, 0.3431], ["O", 0.588, 0.8348, 0.5941], ["P", 0.7428, 0.114, 0.7006], ["O", 0.4671, 0.4808, 0.8284], ["O", 0.9471, 0.8604, 0.8088], ["O", 0.3698, 0.1379, 0.4289], ["O", 0.3069, 0.3633, 0.0591], ["Si", 0.7257, 0.4104, 0.8776], ["Si", 0.2646, 0.4471, 0.6051], ["Si", 0.786, 0.6138, 0.0197], ["P", 0.9418, 0.3218, 0.2602], ["Si", 0.3825, 0.6134, 0.459], ["Si", 0.8504, 0.0051, 0.0346], ["O", 0.4068, 0.9447, 0.543], ["O", 0.2394, 0.9622, 0.0595], ["O", 0.1178, 0.7199, 0.7927], ["O", 0.4063, 0.7164, 0.5463], ["Si", 0.6195, 0.1017, 0.3506], ["O", 0.1196, 0.1048, 0.8717], ["O", 0.145, 0.1463, 0.087], ["Si", 0.4218, 0.76, 0.28], ["O", 0.8735, 0.546, 0.0959], ["O", 0.0268, 0.2376, 0.2733], ["O", 0.6721, 0.5309, 0.5699], ["O", 0.6709, 0.4396, 0.3686], ["O", 0.4123, 0.2679, 0.8012], ["P", 0.3081, 0.495, 0.0427], ["O", 0.0417, 0.6492, 0.1752], ["O", 0.5319, 0.8655, 0.8031], ["O", 0.5659, 0.7485, 0.9854], ["O", 0.0378, 0.1206, 0.6665], ["Si", 0.8045, 0.7014, 0.3896], ["O", 0.2922, 0.5318, 0.7071], ["O", 0.3694, 0.2679, 0.2357], ["Si", 0.0582, 0.1233, 0.9887], ["O", 0.4087, 0.5512, 0.0791], ["O", 0.7061, 0.9898, 0.7013], ["O", 0.7073, 0.0127, 0.3086], ["O", 0.9656, 0.5373, 0.5824], ["O", 0.1964, 0.529, 0.0991], ["O", 0.2484, 0.1378, 0.7088], ["O", 0.7371, 0.3306, 0.5425]]}, "structure_after_r2scan": {"lattice_angstrom": [[12.742, -0.692, -0.3], [-0.692, 11.923, 0.152], [-0.3, 0.152, 11.593]], "sites_fractional": [["O", 0.4969, 0.562, 0.4169], ["O", 0.8257, 0.1478, 0.5845], ["O", 0.008, 0.782, 0.6158], ["O", 0.4322, 0.1343, 0.6406], ["Si", 0.4762, 0.787, 0.8877], ["Si", 0.0365, 0.8377, 0.7425], ["Si", 0.0336, 0.6159, 0.8267], ["Si", 0.9377, 0.6582, 0.612], ["O", 0.5088, 0.0802, 0.2678], ["O", 0.8632, 0.1467, 0.7785], ["O", 0.3431, 0.1717, 0.0452], ["Si", 0.6075, 0.737, 0.1174], ["O", 0.694, 0.6374, 0.3652], ["O", 0.8347, 0.721, 0.9611], ["Si", 0.8719, 0.2577, 0.0344], ["Si", 0.1252, 0.6302, 0.0687], ["Si", 0.6677, 0.4052, 0.6295], ["O", 0.2921, 0.4995, 0.9194], ["O", 0.3041, 0.5043, 0.4815], ["Si", 0.1241, 0.0905, 0.7452], ["O", 0.8621, 0.3146, 0.1595], ["Si", 0.256, 0.0731, 0.0987], ["O", 0.382, 0.8448, 0.9422], ["Si", 0.516, 0.3547, 0.8104], ["O", 0.4868, 0.3386, 0.0574], ["O", 0.6192, 0.3303, 0.8885], ["Si", 0.3963, 0.1243, 0.2915], ["O", 0.9949, 0.245, 0.0132], ["O", 0.7346, 0.5207, 0.9357], ["O", 0.9579, 0.3356, 0.6589], ["O", 0.8057, 0.134, 0.0326], ["O", 0.9213, 0.6271, 0.7511], ["O", 0.7248, 0.7912, 0.7754], ["Si", 0.0414, 0.4495, 0.6469], ["O", 0.5517, 0.3658, 0.6764], ["O", 0.6709, 0.1829, 0.7204], ["O", 0.3215, 0.3143, 0.6047], ["O", 0.5721, 0.0752, 0.486], ["O", 0.9831, 0.4598, 0.2656], ["Si", 0.3033, 0.84, 0.0471], ["Si", 0.7535, 0.913, 0.2582], ["Si", 0.9324, 0.2004, 0.6646], ["O", 0.8444, 0.9721, 0.1774], ["O", 0.4195, 0.6748, 0.8259], ["O", 0.9021, 0.6498, 0.3218], ["O", 0.675, 0.2127, 0.3378], ["O", 0.486, 0.8385, 0.3747], ["O", 0.752, 0.4247, 0.7382], ["Si", 0.7066, 0.3318, 0.3959], ["O", 0.2101, 0.7358, 0.0402], ["Si", 0.3515, 0.2126, 0.6919], ["Si", 0.3807, 0.5424, 0.8231], ["O", 0.3681, 0.8359, 0.1707], ["O", 0.7893, 0.9268, 0.9477], ["O", 0.1452, 0.4112, 0.5944], ["O", 0.8273, 0.3378, 0.9354], ["O", 0.6869, 0.6427, 0.1083], ["O", 0.8387, 0.6803, 0.5273], ["Si", 0.6416, 0.8696, 0.7134], ["P", 0.3898, 0.2853, 0.1037], ["O", 0.5203, 0.705, 0.2102], ["Si", 0.9502, 0.5834, 0.2222], ["O", 0.1106, 0.9551, 0.7361], ["Si", 0.821, 0.8241, 0.8711], ["O", 0.8062, 0.83, 0.3514], ["O", 0.972, 0.0227, 0.012], ["O", 0.0384, 0.5975, 0.9645], ["O", 0.0759, 0.5066, 0.7716], ["Si", 0.4514, 0.0647, 0.5299], ["O", 0.2976, 0.0502, 0.2296], ["O", 0.6707, 0.8521, 0.1646], ["O", 0.8227, 0.3801, 0.3517], ["Si", 0.4783, 0.8264, 0.5154], ["Si", 0.617, 0.5376, 0.4237], ["O", 0.345, 0.6692, 0.3269], ["O", 0.5935, 0.8319, 0.586], ["P", 0.7568, 0.1177, 0.6972], ["O", 0.4821, 0.4761, 0.8437], ["O", 0.9304, 0.86, 0.8071], ["O", 0.3795, 0.1184, 0.4273], ["O", 0.2935, 0.3616, 0.0891], ["Si", 0.7335, 0.4011, 0.8751], ["Si", 0.2724, 0.4332, 0.5971], ["Si", 0.7791, 0.6116, 0.0291], ["P", 0.9153, 0.3426, 0.2825], ["Si", 0.3872, 0.6074, 0.4439], ["Si", 0.8492, 0.0114, 0.043], ["O", 0.4187, 0.9313, 0.5552], ["O", 0.2489, 0.9567, 0.0318], ["O", 0.0991, 0.7408, 0.8097], ["O", 0.4113, 0.7052, 0.5413], ["Si", 0.6141, 0.0886, 0.3548], ["O", 0.1033, 0.1348, 0.8713], ["O", 0.147, 0.127, 0.0943], ["Si", 0.4288, 0.7629, 0.2669], ["O", 0.8662, 0.5622, 0.1156], ["O", 0.9724, 0.2553, 0.3374], ["O", 0.6568, 0.5228, 0.5577], ["O", 0.626, 0.422, 0.3558], ["O", 0.4111, 0.264, 0.8092], ["P", 0.2994, 0.493, 0.0548], ["O", 0.0599, 0.6507, 0.1802], ["O", 0.541, 0.87, 0.7946], ["O", 0.5601, 0.7587, 0.9887], ["O", 0.0379, 0.141, 0.6551], ["Si", 0.8109, 0.7, 0.3908], ["O", 0.3165, 0.5113, 0.7039], ["O", 0.3939, 0.2536, 0.2368], ["Si", 0.0539, 0.1338, 0.9963], ["O", 0.3892, 0.5642, 0.1045], ["O", 0.7205, 0.9887, 0.6968], ["O", 0.6941, 0.9999, 0.3284], ["O", 0.9915, 0.5489, 0.5687], ["O", 0.1881, 0.5178, 0.0909], ["O", 0.243, 0.1357, 0.7176], ["O", 0.709, 0.3245, 0.5349]]}, "run_times": ["r²SCAN and HSE06 on the channel's crystal in our DFT code (4 atoms): 11 s on 16 vCPUs (Intel Xeon).", "melt, quench and vibrations of the glass with PET-MAD, 6 runs (116 atoms): 1,612 to 3,331 s each on 4 vCPUs (AMD EPYC, Intel Xeon).", "r²SCAN relaxation of the glass in our DFT code, 6 runs (116 atoms): 200 to 483 s each on 16 vCPUs (AMD EPYC).", "levels of the glass in our DFT code, once with HSE06 and twice with dielectric-dependent PBE0, 6 runs (116 atoms): 255 to 432 s each on 16 vCPUs (AMD EPYC, Intel Xeon).", "melt and quench of the insulator on the channel with PET-MAD, 10 runs (299 atoms): 1,452 to 3,161 s each on 16 vCPUs (AMD EPYC).", "r²SCAN relaxation of the stack in our DFT code, 10 runs (389 atoms): 347 to 1,696 s each on 16 vCPUs (AMD EPYC, Intel Xeon)."]}